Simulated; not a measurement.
{"material": "amorphous SiO₂/largely crystalline HfO₂ with an oxide layer of C, at 3.6×10¹⁴ cations/cm²", "family": "thinner and thicker dipole layers between amorphous silica and largely crystalline hafnia", "design": {"dopant": "C", "codopant": null, "share": 50, "cations": 4}, "added_cations_1e14_per_cm2": {"C": 3.63}, "method": "Learned potentials made this structure. NEP89 quenched the two films, and PET-MAD relaxed them, and then, with every mass set to 25 u, melted the middle of the stack at 5000 K, held it at 3200 K for 4.5 ps, cooled it to 1400 K in 9 ps and then to 100 K, and relaxed it. r²SCAN at 500 eV (PAW, Γ point, dipole correction) then relaxed it for up to 12 steps, towards 0.12 eV/Å. Atoms tagged 0 stayed where the potentials put them, and those tagged 2 moved as one body. The undoped stacks' and crystalline oxides' values were calculated beforehand in the DFT code, with the same PAW files. A threshold shift is the vacuum step of a blank, which is the same stack with a layer of HfO₂, less this stack's. In trials with C alone, at eight cations a cell, no chain of bonds joined the silica to the hafnia in 12 of 16 cells. The shift of such a cell is that of two separate faces with the oxide between them, and not of a bonded gate stack. About half of the carbon was free CO₂. The blank's layer has as many cations as this one. What HSE06 adds to the blank is taken from a blank with eight. No cell was tested for whether bonds still join the silica to the hafnia.", "check_against_measurements": "At this dose the method failed its check. With La, Al and Y, mean shifts from the blank were 0.165 V off, where predicting no shift gives 0.166, though the three came out in the measured order. From the stack with no layer, which wasn't the check's zero, they were 0.05 V off. The measured values were interpolated or scaled from other doses, and the other elements and quantities are unchecked at this one. No measured shift was compared for C.", "limits": "There is no silicon channel, gate metal or fixed charge, and the layer was put at the interface by hand. The potentials have no explicit long-range electrostatics. PET-MAD's energies favour large dipoles more than r²SCAN's do, so it probably exaggerates differences between layers. The slab's free faces can set its gap. The melt's height is fixed by an assumed volume for each oxide, which the added thickness mostly repeats.", "note": "This is one small glass. Its step scatters from glass to glass by 0.6 to 1.2 V, depending on the layer, so only the mean of many is a prediction. A state's shares are as the DFT code divides it among the atoms, and another division would give other shares.", "zero_of_the_shifts": "The blank only adds HfO₂ to HfO₂, which should shift nothing, yet its vacuum step lies 0.21 ± 0.05 V from that of the stack with no layer, for an unknown cause. So the zero of these shifts is unsure by about that much, and those from the blank were mostly more negative than the measured ones.", "left_out_of_the_mean_because": "the gap was under 0.2 eV", "r2SCAN": {"vacuum_step_hafnia_less_silica_eV": -1.659, "slab_gap_eV": 0.007, "highest_filled_state_shares": {"Si": 0.03, "O": 0.97, "Hf": 0.0, "C": 0.0}, "lowest_empty_state_shares": {"Si": 0.0, "O": 0.96, "Hf": 0.03, "C": 0.01}, "threshold_shift_V": -0.28, "largest_force_left_eV_per_angstrom": 0.577, "dopants": {"C": {"effective_coordination_number": 2.19, "oxygen_bond_angstrom": 1.211, "share_of_its_oxygens_on_Si": 0.11, "share_of_its_oxygens_on_Hf": 0.56}}, "Si_O_Si_bridges": 47, "oxygens_on_one_Si": 2, "O_O_bonds": 0}, "structure_from_the_learned_potentials": {"cell_angstrom": [10.5, 10.5, 29.0], "elements": "Si O O Si O O O O O O O O O O Si O O O O Si O Si O Si O O O Si O O Si O Si Si O O O O O Si O O Si Si Si Si Si O O O O O O Si Si O O O Si Si Si Si O O O O O O Si Si O O O O O Hf O O Hf Hf O O O Hf Hf O Hf O Hf O O Hf O O O O O O O O O O Hf Hf O Hf O Hf Hf Hf O O Hf O O O O O O O O Hf O O O O O O Hf O O Hf O Hf Hf O Hf O Hf Hf Hf O O O O C O O O C O O C O C O", "tags": "011000001100101101111111010100100110011011101011111001101100001100000110122221121212221222111222221221211121111121112211121121211222111122212122111111111111", "positions_angstrom": [[5.218, 5.362, 8.229], [1.581, 6.295, 11.886], [8.139, 3.78, 9.548], [4.324, 3.213, 6.34], [1.137, 1.319, 6.156], [6.629, 0.207, 6.359], [0.399, 10.289, 8.31], [4.559, 6.758, 7.67], [2.397, 4.709, 10.039], [3.066, 3.542, 16.06], [2.836, 3.386, 5.698], [2.194, 7.564, 6.886], [0.934, 8.1, 10.033], [7.838, 1.337, 8.476], [1.733, 3.319, 9.548], [9.854, 5.926, 10.31], [4.456, 1.588, 6.469], [9.169, 9.308, 10.13], [5.238, 7.33, 12.047], [8.905, 1.388, 12.502], [5.324, 5.58, 9.829], [4.494, 9.724, 9.606], [3.673, 10.406, 10.803], [6.058, 1.274, 12.078], [0.028, 6.51, 5.738], [9.23, 10.299, 12.645], [10.154, 7.907, 7.891], [0.373, 6.971, 11.076], [5.563, 3.87, 5.464], [4.366, 4.037, 7.763], [1.221, 2.388, 13.166], [4.326, 9.26, 6.518], [7.028, 4.199, 6.166], [9.515, 4.651, 9.339], [10.081, 7.844, 12.18], [3.38, 8.829, 8.882], [7.637, 2.713, 6.374], [5.76, 8.868, 10.111], [1.962, 1.108, 12.489], [1.472, 2.885, 6.435], [3.981, 5.119, 12.086], [7.614, 8.292, 11.983], [6.09, 8.656, 11.677], [0.607, 7.782, 6.568], [2.46, 4.966, 11.656], [0.201, 0.11, 6.689], [9.035, 8.983, 11.743], [6.681, 5.044, 12.048], [10.118, 2.248, 13.154], [7.361, 1.703, 12.974], [8.724, 7.047, 14.69], [1.792, 2.91, 8.026], [9.182, 0.542, 6.378], [5.382, 5.746, 11.498], [7.841, 2.19, 9.856], [9.522, 5.233, 7.787], [6.419, 1.814, 10.569], [2.595, 2.185, 10.296], [10.381, 8.952, 9.123], [7.81, 1.194, 6.874], [5.103, 0.162, 6.91], [3.623, 8.076, 7.457], [0.138, 3.536, 9.736], [8.965, 1.674, 10.897], [5.194, 0.178, 8.518], [0.514, 9.245, 5.854], [6.644, 5.122, 7.461], [0.252, 3.848, 5.962], [9.777, 5.136, 6.2], [3.22, 1.288, 11.482], [1.712, 3.765, 12.467], [8.309, 4.967, 5.478], [8.926, 4.486, 17.953], [5.449, 8.48, 21.711], [5.45, 5.761, 21.527], [1.952, 7.016, 23.108], [1.951, 5.762, 21.527], [7.286, 1.884, 19.381], [8.935, 5.945, 19.371], [5.447, 1.76, 23.1], [7.208, 7.136, 19.651], [3.697, 0.467, 23.465], [3.705, 9.855, 19.848], [7.198, 9.598, 21.997], [0.199, 4.353, 22.014], [1.946, 3.235, 21.718], [3.682, 8.597, 18.24], [7.195, 2.908, 23.534], [8.946, 1.76, 23.102], [8.948, 3.239, 21.721], [5.9, 10.147, 12.332], [3.65, 3.364, 18.163], [7.203, 9.858, 19.858], [7.198, 8.162, 23.53], [1.942, 0.512, 21.513], [8.953, 5.767, 21.533], [8.945, 0.513, 21.514], [1.951, 8.482, 21.71], [5.464, 9.898, 17.907], [0.196, 2.907, 23.536], [5.447, 0.509, 21.512], [5.446, 4.694, 17.839], [3.698, 4.35, 22.007], [1.936, 0.783, 19.376], [0.164, 4.633, 19.883], [5.442, 6.011, 19.382], [3.7, 8.164, 23.529], [1.943, 6.064, 19.439], [7.035, 3.425, 18.045], [0.275, 3.416, 18.149], [3.695, 7.156, 19.69], [3.764, 4.612, 19.864], [5.45, 7.014, 23.109], [5.422, 7.44, 17.879], [0.174, 7.151, 19.718], [3.691, 1.874, 19.668], [7.195, 0.466, 23.469], [3.702, 5.719, 23.482], [5.334, 2.2, 17.831], [0.178, 9.85, 19.874], [9.318, 1.905, 17.497], [3.7, 9.599, 21.993], [7.159, 4.622, 19.85], [0.128, 1.903, 19.603], [7.2, 5.719, 23.487], [1.913, 2.347, 14.643], [8.95, 8.485, 21.719], [1.909, 9.879, 17.935], [8.977, 0.717, 19.34], [5.449, 3.234, 21.715], [0.207, 5.72, 23.49], [1.945, 1.76, 23.101], [1.957, 2.165, 17.927], [5.44, 0.796, 19.334], [7.191, 8.575, 18.226], [7.646, 2.649, 16.229], [0.2, 9.601, 21.995], [0.194, 0.466, 23.47], [8.952, 7.017, 23.115], [0.187, 8.563, 18.287], [7.198, 4.353, 22.012], [9.011, 1.054, 15.426], [3.696, 2.908, 23.53], [0.204, 8.163, 23.529], [8.978, 7.354, 17.84], [8.649, 1.828, 16.273], [1.941, 4.673, 18.086], [4.238, 9.538, 14.807], [4.537, 1.852, 12.289], [7.975, 7.705, 15.25], [1.923, 7.438, 17.867], [8.947, 9.802, 17.924], [1.923, 3.23, 15.637], [0.788, 3.622, 16.046], [3.942, 9.111, 15.794], [7.205, 8.382, 15.822]]}, "structure_after_r2SCAN": {"cell_angstrom": [10.5, 10.5, 29.0], "elements": "Si O O Si O O O O O O O O O O Si O O O O Si O Si O Si O O O Si O O Si O Si Si O O O O O Si O O Si Si Si Si Si O O O O O O Si Si O O O Si Si Si Si O O O O O O Si Si O O O O O Hf O O Hf Hf O O O Hf Hf O Hf O Hf O O Hf O O O O O O O O O O Hf Hf O Hf O Hf Hf Hf O O Hf O O O O O O O O Hf O O O O O O Hf O O Hf O Hf Hf O Hf O Hf Hf Hf O O O O C O O O C O O C O C O", "tags": "011000001100101101111111010100100110011011101011111001101100001100000110122221121212221222111222221221211121111121112211121121211222111122212122111111111111", "positions_angstrom": [[5.218, 5.362, 8.229], [1.565, 6.294, 11.885], [8.116, 3.787, 9.572], [4.324, 3.213, 6.34], [1.137, 1.319, 6.156], [6.629, 0.207, 6.359], [0.399, 10.289, 8.31], [4.559, 6.758, 7.67], [2.37, 4.667, 10.068], [2.763, 2.913, 16.666], [2.836, 3.386, 5.698], [2.194, 7.564, 6.886], [0.929, 8.107, 10.05], [7.838, 1.337, 8.476], [1.696, 3.288, 9.553], [9.849, 5.918, 10.306], [4.456, 1.588, 6.469], [9.159, 9.285, 10.132], [5.211, 7.323, 12.064], [8.892, 1.361, 12.486], [5.305, 5.572, 9.841], [4.466, 9.75, 9.609], [3.655, 10.433, 10.821], [6.05, 1.265, 12.088], [0.028, 6.51, 5.738], [9.185, 10.272, 12.641], [10.154, 7.907, 7.891], [0.355, 6.968, 11.074], [5.563, 3.87, 5.464], [4.366, 4.037, 7.763], [1.176, 2.416, 13.274], [4.326, 9.26, 6.518], [7.028, 4.199, 6.166], [9.501, 4.649, 9.329], [10.05, 7.813, 12.192], [3.38, 8.829, 8.882], [7.637, 2.713, 6.374], [5.71, 8.868, 10.133], [2.001, 1.163, 12.635], [1.472, 2.885, 6.435], [3.942, 5.103, 12.097], [7.582, 8.261, 11.958], [6.066, 8.663, 11.686], [0.607, 7.782, 6.568], [2.407, 4.943, 11.679], [0.201, 0.11, 6.689], [9.01, 8.95, 11.74], [6.642, 5.082, 12.014], [10.074, 2.19, 13.23], [7.359, 1.69, 12.988], [8.798, 7.427, 15.242], [1.792, 2.91, 8.026], [9.182, 0.542, 6.378], [5.299, 5.768, 11.482], [7.841, 2.186, 9.852], [9.522, 5.233, 7.787], [6.427, 1.8, 10.585], [2.511, 2.155, 10.352], [10.381, 8.952, 9.123], [7.81, 1.194, 6.874], [5.103, 0.162, 6.91], [3.623, 8.076, 7.457], [0.104, 3.515, 9.724], [8.971, 1.674, 10.897], [5.194, 0.178, 8.518], [0.514, 9.245, 5.854], [6.644, 5.122, 7.461], [0.252, 3.848, 5.962], [9.777, 5.136, 6.2], [3.195, 1.3, 11.539], [1.647, 3.775, 12.522], [8.309, 4.967, 5.478], [8.562, 3.89, 18.547], [5.075, 7.944, 22.33], [5.076, 5.225, 22.146], [1.578, 6.48, 23.728], [1.578, 5.226, 22.146], [6.957, 1.341, 19.958], [8.572, 5.377, 19.983], [5.073, 1.224, 23.719], [6.842, 6.586, 20.275], [3.323, -0.069, 24.084], [3.327, 9.33, 20.458], [6.824, 9.062, 22.616], [-0.174, 3.817, 22.633], [1.572, 2.699, 22.337], [3.327, 8.058, 18.852], [6.822, 2.371, 24.153], [8.572, 1.224, 23.722], [8.575, 2.702, 22.341], [5.878, 10.142, 12.359], [3.292, 2.804, 18.767], [6.83, 9.324, 20.47], [6.824, 7.626, 24.15], [1.568, -0.024, 22.132], [8.579, 5.23, 22.152], [8.572, -0.023, 22.133], [1.577, 7.946, 22.329], [5.079, 9.338, 18.538], [-0.177, 2.371, 24.155], [5.073, -0.027, 22.132], [5.061, 4.141, 18.467], [3.325, 3.814, 22.626], [1.578, 0.228, 20.009], [-0.186, 4.086, 20.462], [5.06, 5.472, 20.005], [3.327, 7.628, 24.148], [1.576, 5.504, 20.057], [6.653, 2.891, 18.669], [-0.051, 2.857, 18.71], [3.326, 6.626, 20.292], [3.359, 4.086, 20.466], [5.076, 6.478, 23.728], [5.071, 6.884, 18.478], [-0.204, 6.603, 20.329], [3.333, 1.342, 20.286], [6.822, -0.07, 24.089], [3.328, 5.183, 24.101], [4.984, 1.643, 18.448], [-0.178, 9.31, 20.488], [9.024, 1.304, 17.993], [3.326, 9.062, 22.612], [6.789, 4.072, 20.442], [-0.251, 1.366, 20.179], [6.826, 5.183, 24.106], [1.742, 2.504, 14.788], [8.576, 7.949, 22.338], [1.544, 9.321, 18.545], [8.621, 0.161, 19.99], [5.076, 2.698, 22.334], [-0.167, 5.183, 24.109], [1.572, 1.224, 23.72], [1.604, 1.601, 18.549], [5.073, 0.248, 19.96], [6.814, 8.022, 18.863], [7.289, 2.042, 16.831], [-0.173, 9.064, 22.614], [-0.18, -0.071, 24.089], [8.578, 6.481, 23.734], [-0.185, 8.001, 18.906], [6.825, 3.816, 22.631], [8.693, 0.581, 15.915], [3.323, 2.372, 24.15], [-0.17, 7.627, 24.148], [8.596, 6.786, 18.443], [8.328, 1.293, 16.842], [1.576, 4.14, 18.638], [3.502, 8.483, 15.247], [4.54, 1.869, 12.298], [7.882, 7.788, 15.843], [1.55, 6.884, 18.477], [8.591, 9.252, 18.55], [1.644, 2.81, 16.084], [0.488, 2.938, 16.576], [3.4, 8.295, 16.35], [6.932, 8.152, 16.439]]}, "run_times": ["melt and quench of 2 cells with the learned potential PET-MAD, 64 runs (156 atoms): 2,138 to 4,787 s each on 4 vCPUs (AMD EPYC, Intel Xeon).", "r²SCAN relaxation, 121 runs (156 atoms): 128 to 679 s each on 16 vCPUs (AMD EPYC, Intel Xeon).", "HSE06 single point, 3 runs (156 atoms): 426 to 552 s each on 16 vCPUs (AMD EPYC)."]}